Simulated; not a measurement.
{"formula": "Cs2MoC2O4S5", "space_group": "Pna2_1", "property": "Bader charges", "method": {"name": "r²SCAN, with Bader's analysis of the density", "program": "our DFT code", "known_error": "In our tests on over 100 crystals, our DFT code's and VASP's mean charges of an element differed by 0.01 e in the median, and by about 0.3 e at most, in perchlorates, where our DFT code's match a calculation with all the electrons."}, "notes": ["Sites are numbered by element in the order of the structure's list, and are given only where an element's atoms differ by 0.05 e or more.", "A Bader charge is not an oxidation state: in a salt it's usually smaller, and in an alloy it also counts how the atoms share the space.", "Our own script averages the atoms' charges, and gives any maximum of the density on a bond between two like atoms of a non-metal or metalloid to those atoms.", "The remaining notes are on the crystal's structure and ground state.", "The gap in r²SCAN is typically 20 to 30% too narrow, by our tests."], "structure": {"cell": {"a": 11.925, "b": 11.595, "c": 9.294}, "sites": [["Cs", "4a", 0.0339, 0.208, 0], ["Cs", "4a", 0.1752, 0.4807, 0.3583], ["Mo", "4a", 0.1648, 0.1004, 0.4741], ["C", "4a", 0.1213, 0.5912, 0.745], ["C", "4a", 0.2119, 0.6789, 0.6956], ["O", "4a", 0.038, 0.5758, 0.6698], ["O", "4a", 0.156, 0.9941, 0.5979], ["O", "4a", 0.2096, 0.7091, 0.5683], ["O", "4a", 0.2187, 0.2133, 0.2906], ["S", "4a", 0.0167, 0.9025, 0.8675], ["S", "4a", 0.1002, 0.2637, 0.6062], ["S", "4a", 0.0961, 0.9888, 0.2693], ["S", "4a", 0.1459, 0.5203, 0.9045], ["S", "4a", 0.2287, 0.7396, 0.1146]], "relaxed_in": "r²SCAN", "starting_structure": "a calculated one from the Open Quantum Materials Database"}, "values": {"mean_charges_e": {"Cs": 0.89, "Mo": 2.06, "C": 1.28, "O": -1.15, "S": -0.36}, "charges_of_unlike_sites_e": {"C1": 0.81, "C2": 1.76, "O1": -1.22, "O2": -0.84, "O3": -1.26, "O4": -1.28, "S1": -0.39, "S2": -0.4, "S3": -0.4, "S4": -0.22, "S5": -0.4}, "mean_basin_volumes_Å3": {"Cs": 38.1, "Mo": 10.9, "C": 6.4, "O": 17.2, "S": 29.9}}, "ground_state": {"method": "r²SCAN", "program": "our DFT code", "energy_above_hull_meV_per_atom": 110, "magnetic_order": "none"}, "run_times": {"this_property": ["Our DFT code, r²SCAN single point with Bader charges (56 atoms, 36 k-points): 79 s on 16 vCPUs (AMD EPYC)."]}}